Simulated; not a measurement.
{"formula": "MgCr3(SO4)6", "space_group": "R3", "property": "refractive index and optical absorption", "method": {"name": "r²SCAN+U by independent particles, moved to HSE06's gap, without excitons, local fields, phonons or spin–orbit coupling", "program": "dft", "known_error": "We have no test on magnets, and in our tests on 54 other crystals with direct gaps over 1.2 eV, it missed the refractive index measured below the gap by 3% on average."}, "notes": ["HSE06 can hold up moments and open a false gap in a compound that is really a metal, as many with one d electron or a mixed valence are.", "The onsets share the error of HSE06's gap. In our tests on 44 magnetic insulators of 3d metals, HSE06 missed the measured gap, mostly an edge of absorption, by 0.7 eV on average, and was usually too wide.", "Coordinates of k are in the reciprocal axes of the conventional cell.", "The remaining notes are on the crystal's structure and ground state.", "In our tests on oxides, the gap in r²SCAN with a U missed measured ones by 0.5 eV on average, and was about as often too wide as too narrow.", "r²SCAN+U can choose the wrong magnetic order, or give one to a crystal that really has none."], "caution": "Some of these results are doubtful; see the notes after them.", "structure": {"cell": {"a": 8.126, "c": 22.241}, "sites": [["Mg", "3a", 0, 0, 0.0002], ["Cr", "3a", 0, 0, 0.2055], ["Cr", "3a", 0, 0, 0.5108], ["Cr", "3a", 0, 0, 0.7138], ["S", "9b", 0.0422, 0.6683, 0.7758], ["S", "9b", 0.0459, 0.3746, 0.2734], ["O", "9b", 0.021, 0.8056, 0.053], ["O", "9b", 0.039, 0.2155, 0.9448], ["O", "9b", 0.082, 0.2182, 0.5604], ["O", "9b", 0.0983, 0.2317, 0.2563], ["O", "9b", 0.1405, 0.459, 0.331], ["O", "9b", 0.1664, 0.7075, 0.4361], ["O", "9b", 0.1902, 0.7531, 0.8232], ["O", "9b", 0.1913, 0.7484, 0.1288]], "relaxed_in": "r²SCAN+U (U = 1 eV on Cr)", "starting_structure": "a calculated one from the Materials Project"}, "values": {"refractive_index_at_long_wavelengths": 1.94, "electronic_permittivity": 3.78, "refractive_index_at_589_nm": 1.83, "refractive_index_at_589_nm_by_polarisation": {"across c": 2.03, "along c": 1.34}, "birefringence_at_long_wavelengths": 0.05, "birefringence_at_589_nm": 0.691, "abbe_number": null, "onset_of_direct_absorption_at_1_per_μm_eV": 1.44, "onset_above_band_gap_eV": 0.05, "onset_of_direct_absorption_at_10_per_μm_eV": 1.53, "direct_absorption_at_589_nm_per_μm": 5.5, "efficiency_of_an_ideal_solar_cell_0.5_μm_thick_by_direct_absorption_percent": 30.3}, "ground_state": {"method": "r²SCAN+U", "program": "dft", "energy_above_hull_meV_per_atom": 13, "magnetic_order": "ferromagnetic"}, "notes_on_the_results": {"notes": ["Every transition is moved up by 1.19 eV, which makes the least direct gap 1.44 eV, as in HSE06. The band gap in HSE06 is 1.40 eV, and without phonons nothing is absorbed between the two.", "The transition across r²SCAN+U's least direct gap, at the zone-boundary point k = (0.5, 0, 0.5), is forbidden or nearly so: its Kane energy 2|p|²/m is under 0.01 eV. No transition at that point up to 3.0 eV higher has a mean Kane energy of 1 eV. But absorption is strong just above that gap, so the transition across the least direct gap doesn't describe the edge.", "The polarisations' onsets lie close together: their spread, from where one reaches 1 per μm to where all do, is 0.01 eV.", "Up to 8 eV, the mean ε₂, smoothed, has peaks of 2.9 at 1.7 eV, 1.9 at 2.2 eV, 1.9 at 5.2 eV and 2.0 at 6.5 eV.", "Light of 589 nm lies above the direct gap, so the index there is the real part of a complex one, which we haven't tested and which can change fast with the wavelength. The mean index doesn't rise from 656 nm to 486, where it is 1.48 and 1.38, so it has no Abbe number.", "Sunlight (AM1.5G) offers 33.1 mA/cm² above the band gap of 1.40 eV, of which a film 500 nm thick on a mirror, with no reflection at its front, absorbs 30.0. With only the radiative loss of a perfect absorber with that gap, a film's efficiency would be 30.3%. That is as uncertain as the absorption near the edge.", "The shift exceeds the gap that it corrects, so the strength of the absorption near the edge is uncertain. Where that absorption is strong, the index is uncertain too, even at long wavelengths. In a magnet one shift for all transitions is crude, and those within an ion's own shell, which colour many such crystals, are missing."]}, "run_times": {"this_property": ["HSE06 single point with band energies (34 atoms, 16 k-points, bands at 2 k-points, spin-polarised): 1.8 min on 16 vCPUs (AMD EPYC).", "r²SCAN+U single point with independent-particle optics, 2 runs (34 atoms, 98 k-points, spin-polarised): 79 s (1 k-point for the optics, 54 empty bands) and 20 min (110 empty bands) on 16 vCPUs (AMD EPYC).", "Together these used 6.2 vCPU-hours."]}}